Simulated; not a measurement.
{"formula": "LaNb(PO4)2(SO4)", "space_group": "Cc", "property": "band gap under pressure", "method": {"name": "r²SCAN, from cells of slightly less and more volume with the shape and atoms relaxed, at 0 K", "program": "dft", "known_error": "In our tests of r²SCAN on nine mostly stiff crystals without moments, the gap's dE/d ln V was on average 1.0 eV from the measured one and its dE/dP 7 meV per GPa, though a soft crystal's error per GPa can be many times that."}, "notes": ["The remaining notes are on the crystal's structure and ground state.", "The gap in r²SCAN is typically 20 to 30% too narrow, by our tests."], "caution": "The crystal's structure or ground state is in some doubt; see the notes after the results.", "values": {"gap_slope_with_pressure_meV_per_GPa": 36.3, "gap_slope_with_log_volume_eV": -2.25, "least_direct_gap_slope_with_log_volume_eV": -2.25, "hydrostatic_bulk_modulus_GPa": 61.9}, "structure": {"cell": {"a": 15.672, "b": 9.022, "c": 9.307, "beta": 124.98}, "sites": [["La", "4a", -0.006, 0.2481, -0.0089], ["Nb", "4a", 0.2193, 0.2609, 0.6654], ["P", "4a", 0.1425, 0.4775, 0.8586], ["P", "4a", 0.4691, 0.345, 0.855], ["S", "4a", 0.2398, 0.0687, 0.3648], ["O", "4a", 0.0633, 0.4369, 0.2004], ["O", "4a", 0.0672, 0.2406, 0.5092], ["O", "4a", 0.1005, 0.3615, 0.9171], ["O", "4a", 0.1699, 0.1606, 0.2137], ["O", "4a", 0.216, 0.4124, 0.5152], ["O", "4a", 0.2172, 0.3983, 0.8187], ["O", "4a", 0.217, 0.092, 0.8142], ["O", "4a", 0.2229, 0.0914, 0.506], ["O", "4a", 0.3478, 0.097, 0.431], ["O", "4a", 0.3704, 0.2532, 0.8091], ["O", "4a", 0.4635, 0.5039, 0.4166], ["O", "4a", 0.4717, 0.3477, 0.6971]], "relaxed_in": "r²SCAN", "starting_structure": "a calculated one from the Materials Project"}, "ground_state": {"method": "r²SCAN", "program": "dft", "energy_above_hull_meV_per_atom": 62, "band_gap_eV": 2.96, "magnetic_order": "none"}, "notes_on_the_results": {"notes": ["With 2% less and more volume (steps of 0.02 in ln V), and the shape and atoms relaxed, the pressure changes by +1.24 and −1.23 GPa, which is a bulk modulus of 61.9 GPa. Each 1% of volume changes a by 0.24%, b by 0.36% and c by 0.32%, and the angles too.", "The r²SCAN gap changes by +47 meV when squeezed and by −43 meV when stretched, so dE/d ln V is −2.25 eV and dE/dP is 36.3 meV per GPa.", "The gap stays direct, so the least direct gap has nearly the same slope.", "The remaining notes are on the crystal's structure and ground state.", "The crystal's relaxation moved far from the starting structure."]}, "run_times": {"this_property": ["r²SCAN relaxation in a fixed cell, 9 runs (34 atoms, 4×4×4 k-mesh): from 39 s (5 steps) to 2.7 min (7 steps) on 16 vCPUs, summing to 16 min.", "r²SCAN single point with band energies, 3 runs (34 atoms): from 33 s (24 k-points, bands at 34 k-points) to 58 s (16 k-points, bands at 49 k-points) on 16 vCPUs (Intel Xeon), summing to 2.1 min.", "Together these used 4.8 vCPU-hours."]}}